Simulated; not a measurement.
{"formula": "HfTaCo4", "space_group": "F-43m", "property": "magnetocrystalline anisotropy and orbital moments", "method": {"name": "r²SCAN with spin–orbit coupling, by second variation with a local stand-in for r²SCAN's exchange–correlation kernel in the spins' response", "program": "dft", "known_error": "We haven't tested its orbital moments against measurements."}, "notes": ["Orbital moments are means over a site's atoms, within atomic spheres, in second variation, and positive where parallel to the atom's spin.", "The finest k-mesh has 512 points, with 56 empty bands and a smearing of 0.1 eV.", "The remaining notes are on the crystal's structure and ground state.", "r²SCAN puts the magnetic metals Cr, Fe and Co too low in energy beside many of their compounds, so one that has been made can seem unstable, most of all where that element is among its competing phases.", "r²SCAN can give a metal moments that are too large, or that the real one lacks, and can choose the wrong order."], "structure": {"cell": {"a": 6.816}, "sites": [["Hf", "4a", 0, 0, 0], ["Ta", "4c", 0.25, 0.25, 0.25], ["Co", "16e", 0.6248, 0.6248, 0.6248]], "relaxed_in": "r²SCAN", "starting_structure": "a calculated one from the Alexandria database"}, "values": {"anisotropy_constant_MJ_per_m3": null, "spin_magnetisation_T": 0.7, "orbital_moments_μB": {"spins along a": {"Hf": -0.023, "Ta": 0.014, "Co": 0.092}}}, "ground_state": {"method": "r²SCAN", "program": "dft", "energy_above_hull_meV_per_atom": 78, "magnetic_order": "ferromagnetic"}, "notes_on_the_results": {"notes": ["Spin–orbit coupling is added to the collinear state by second variation. In r²SCAN the spin moments within atomic spheres are Hf −0.16, Ta −0.11, Co 1.40 μB.", "The crystal and its order are cubic, so to second order in the coupling no direction is favoured. The fourth-order constant that is left isn't calculated. In a metal it is usually some hundredths of a MJ/m³, but can be much more where an atom has a large orbital moment."]}, "run_times": {"this_property": ["r²SCAN single point with force-theorem magnetic anisotropy (6 atoms, 8×8×8 k-mesh, spin-polarised): 53 s on 4 vCPUs (Intel Xeon)."]}}